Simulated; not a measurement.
{"formula": "Hf3CuO", "space_group": "Cmcm", "property": "relaxed structure and formation energy", "method": {"name": "r²SCAN", "program": "dft", "known_error": "On compounds other than oxides and halides in our tests, it missed measured formation enthalpies by 0.06 eV per atom and volumes by 1.6% on average. Its competing phases and elements may have used any of our builds. Put on one zero, their energies agreed within 0.13 meV per atom in nine of ten, but about one magnetic run in fifty ended in another state."}, "notes": ["A learned potential took the relaxation's first steps, and DFT finished it. No distortion of lower symmetry was looked for, except any that an order of spins or orbitals brings, so the crystal may be unstable against one.", "The values with spin–orbit coupling rest on a further run, with no atom moved. All the others leave it out.", "The hull is built from a list of measured and predicted phases of these elements, in the same method. Most of those were relaxed by a learned potential and then loosely by DFT, which in a few left the potential's cell as it was.", "In our tests the cohesive energies of 22 transition metals missed by 0.4 eV per atom on average, and a compound carries its elements' errors in proportion.", "The states at the Fermi level are averaged over about 0.1 eV.", "A label such as Hf1 counts that element's sites, in the structure's order.", "The formation energy is relative to hcp Hf, fcc Cu and O₂ molecules.", "Our list of phases has no other structure of this formula, so none was compared."], "structure": {"cell": {"a": 3.335, "b": 10.881, "c": 8.677}, "sites": [["Hf", "4c", 0, 0.0583, 0.25], ["Hf", "8f", 0, 0.3662, 0.0534], ["Cu", "4c", 0, 0.7512, 0.25], ["O", "4a", 0, 0, 0]], "relaxed_in": "r²SCAN", "before_relaxation": {"source": "a calculated one from the Alexandria database", "space_group": "Cmcm", "cell": {"a": 3.349, "b": 10.903, "c": 8.736}, "sites": [["Hf", "4c", 0, 0.0569, 0.25], ["Hf", "8f", 0, 0.3666, 0.0526], ["Cu", "4c", 0, 0.7517, 0.25], ["O", "4a", 0, 0, 0]]}}, "values": {"formation_energy_eV_per_atom": -1.208, "energy_above_hull_meV_per_atom": 31, "cohesive_energy_eV_per_atom": 6.37, "band_gap_eV": 0.0, "states_at_fermi_level_per_eV_per_atom": 0.77, "unenhanced_sommerfeld_coefficient_mJ_per_K2_per_mol_of_atoms": 1.81, "density_g_per_cm3": 12.97, "volume_Å3_per_atom": 15.75, "magnetic_order": "none", "formation_energy_with_spin_orbit_eV_per_atom": -1.206, "band_gap_with_spin_orbit_eV": 0.0, "states_at_fermi_level_with_spin_orbit_per_eV_per_atom": 0.76, "dimensions_of_bonding": 3, "is_polar": false, "nearest_neighbours_Å": {"Hf–O": 2.26, "Hf–Cu": 2.68}, "neighbours": {"Hf1": "2 O at 2.26 Å (147° apart), 3 Cu (2 at 2.68 and 1 at 3.34 Å) and 10 Hf (4 at 3.17, 4 at 3.22 and 2 at 3.34 Å)", "Hf2": "2 O at 2.26 Å (95° apart), 3 Cu (2 at 2.69 and 1 at 2.93 Å) and 10 Hf at 3.06 to 3.41 Å", "Cu": "9 Hf (8 at 2.68 to 2.93 and 1 at 3.34 Å) and 2 Cu at 3.34 Å", "O": "6 Hf at 2.26 Å [OHf₆ octahedron, angles 85 to 95°]"}, "lowest_mixture_of_other_formulas": [{"formula": "Hf2Cu", "space_group": "I4/mmm", "share_of_atoms": 0.6, "formation_energy_eV_per_atom": -0.153, "structure_is_from": "the Materials Project"}, {"formula": "HfO2", "space_group": "P2_1/c", "share_of_atoms": 0.273, "formation_energy_eV_per_atom": -3.802, "structure_is_from": "the Materials Project"}, {"formula": "Hf6O", "space_group": "P-31c", "share_of_atoms": 0.127, "formation_energy_eV_per_atom": -0.865, "structure_is_by_analogy": true}], "energy_above_that_mixture_meV_per_atom": 31}, "notes_on_the_results": {"notes": ["No lower state came from starting with parallel or opposed spins."]}, "run_times": {"relaxation_and_ground_state": ["The learned potential PET-MAD, first guess at the structure, which DFT may not use (10 atoms): 10 s on 4 vCPUs (Intel Xeon).", "r²SCAN single point, 11 runs: from 14 s (10 atoms, 192 k-points, light settings) to 98 s (20 atoms, 96 k-points, spin-polarised, light settings) on 4 vCPUs, summing to 8.1 min.", "r²SCAN relaxation (10 atoms, 288 k-points, 6 steps): 29 s on 4 vCPUs (AMD EPYC 9R45).", "r²SCAN single point with band energies (10 atoms, 288 k-points, bands at 238 k-points): 96 s on 4 vCPUs (Intel Xeon).", "r²SCAN single point with density of states (10 atoms, 108 k-points, 864-point k-mesh for the density of states): 22 s on 4 vCPUs (Intel Xeon 6975P-C).", "r²SCAN+SOC single point with density of states (10 atoms, 108 k-points, 864-point k-mesh for the density of states): 1.9 min on 4 vCPUs (Intel Xeon 6975P-C).", "Together these used 50 vCPU-minutes."]}}